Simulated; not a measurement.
{"formula": "HfPd5Zn", "space_group": "P4/mmm", "property": "plasma frequency and Fermi velocity", "method": {"name": "r²SCAN", "program": "The DFT code and BoltzTraP2 26.3.1", "known_error": "In our tests on 28 metals, its plasma frequencies missed the measured ones by 13% in the median and were mostly too high, most of all in the magnets Fe and FeSn, at 1.7 and 2.6 times the measured."}, "notes": ["BoltzTraP2 interpolated the bands from 180 irreducible k-points. The sums over the Fermi surface are at 300 K, without spin–orbit coupling. The plasma frequency is Drude's, unscreened. All electrons are taken to have one mean free path λ, which isn't calculated. Correlations that make electrons heavier are left out."], "structure": {"cell": {"a": 4.035, "c": 6.897}, "sites": [["Hf", "1a", 0, 0, 0], ["Pd", "1c", 0.5, 0.5, 0], ["Pd", "4i", 0, 0.5, 0.2783], ["Zn", "1d", 0.5, 0.5, 0.5]], "relaxed_in": "r²SCAN", "starting_structure": "a calculated one from the Alexandria database"}, "values": {"plasma_frequency_eV": 4.55, "rms_fermi_velocity_1e5_m_per_s": 6.16, "resistivity_times_mean_free_path_1e-16_ohm_m2": 15.2, "lowest_plasma_frequency_eV": 4.55, "highest_plasma_frequency_eV": 4.56, "resistivity_times_mean_free_path_along_best_axis_1e-16_ohm_m2": 15.1, "resistivity_times_mean_free_path_along_worst_axis_1e-16_ohm_m2": 15.3}, "ground_state": {"method": "r²SCAN", "program": "dft", "energy_above_hull_meV_per_atom": 88, "magnetic_order": "none"}, "notes_on_the_results": {"notes": ["The plasma frequency is 4.55 eV in the ab plane and 4.56 along c, with a root mean square of 4.55. On their own k-mesh, these sums have 0.34 states per eV and atom at the Fermi level.", "The resistivity times λ is 15.3 × 10⁻¹⁶ Ω m² in the ab plane and 15.1 along c, with a harmonic mean of 15.2."]}, "run_times": {"this_property": ["r²SCAN single point with band energies, 2 runs (7 atoms, 384 k-points): 16 s (bands at 75 k-points) and 24 s (bands at 180 k-points) on 4 vCPUs (Intel Xeon).", "r²SCAN single point with band energies (7 atoms, 384 k-points, bands at 320 k-points): 10 s on 16 vCPUs (AMD EPYC).", "BoltzTraP2, band interpolation and Boltzmann transport, 2 runs (7 atoms): 22 s (4 bands, 75 irreducible k-points) and 22 s (5 bands, 180 irreducible k-points) on 4 vCPUs (AMD EPYC).", "Together these used 8.3 vCPU-minutes."]}}